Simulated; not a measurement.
{"formula": "CaY2Au4Al", "space_group": "R-3m", "property": "optical response and colour of a metal", "method": {"name": "r²SCAN", "program": "dft", "known_error": "In our tests on 21 metals, its reflectance near 633 nm missed the measured one by 4 percentage points in the median, but by 19 to 28 in copper, TiN and AuAl₂, and in an earlier test by 38 in VN."}, "notes": ["The spectrum is that of independent particles, without local fields or spin–orbit coupling. The free electrons' damping isn't calculated, but taken as 0.1 eV. The transitions between bands are smeared by 0.1 eV, and their lifetimes, which would smooth peaks and dips, are left out.", "A reflectance is a flat surface's at normal incidence, and the colour is that of its mirror reflection in daylight. They and ε are means over polarisations. The film is free-standing and has that mean ε, and the sunlight is AM1.5G. The sphere is far smaller than the wavelength, and a value for a range is a mean over photon energy.", "r²SCAN puts the filled d bands of Au too high, so any transitions from them begin too low, in a true metal by some tenths of an eV.", "The lowest plasmon is taken as the first energy at which ε₁ rises through zero with an ε₂ under 2, or under 5 if that zero is sharp. The strongest peak of energy loss can lie far higher. Over 8 eV ε₁ often grazes zero, so the plasmon can be many eV wide, and another zero could have counted. Its energy hasn't been tested against measurement."], "values": {"unscreened_plasma_energy_of_free_electrons_eV": 3.68, "polarisation_of_plasmon_and_onset": "none, as they are those of the mean ε", "lowest_plasmon_eV": 12.11, "interband_onset_eV": null, "reflectance_percent": {"450 nm": 56, "550 nm": 59, "633 nm": 59, "650 nm": 60}, "permittivity_at_633_nm": {"ε1": -6.3, "ε2": 17}, "interband_ε2": {"0.5 eV": 71, "0.75 eV": 60, "1 eV": 49, "1.25 eV": 37, "1.5 eV": 23, "2 eV": 16, "3 eV": 7.5, "5 eV": 5.4}, "plasmonic_quality_−ε1/ε2_at_633_nm": 0.37, "colour_CIELAB": {"L*": 81, "a*": -2, "b*": 2, "C*": 3}, "sunlight_absorbed_by_an_opaque_piece_percent": 36, "daylight_through_a_10_nm_film_percent": 27, "width_of_hyperbolic_range_eV": 0.0, "absorption_of_a_small_sphere_in_water_um2_per_um3": {"400 to 700 nm": 23, "700 to 1350 nm": 4.7}, "mean_interband_ε2_from_800_to_2500_nm": 48}, "structure": {"cell": {"a": 4.925, "c": 24.443}, "sites": [["Ca", "3a", 0, 0, 0], ["Y", "6c", 0, 0, 0.2453], ["Au", "6c", 0, 0, 0.1241], ["Au", "6c", 0, 0, 0.3881], ["Al", "3b", 0, 0, 0.5]], "relaxed_in": "r²SCAN", "starting_structure": "a calculated one from the Alexandria database"}, "ground_state": {"method": "r²SCAN", "program": "dft", "energy_above_hull_meV_per_atom": 92, "magnetic_order": "none"}, "notes_on_the_results": {"notes": ["The free electrons' plasma energy is 3.68 eV (3.6 across c and 3.8 along c). The mean ε₁ first rises through zero at 4.43 eV, but with an ε₂ of 5.5 that is too damped to count as a plasmon. The lowest zero that is sharp, or has little loss, is the plasmon at 12.11 eV.", "The mean ε₂ of the transitions between bands is already over 1 at 0.3 eV, the lowest energy that is looked at, so no onset is given. A clear window, in which it stays under 1 just above the plasmon, is looked for only where the plasmon lies under 5 eV.", "At 633 nm, depending on the polarisation, it reflects 60% across c and 58% along c, a contrast of 2 points.", "The absorption of a small sphere of it in water has no strong, clear peak between 0.5 and 5 eV, but rises to 68 μm² per μm³ by 5 eV. The sphere's plasmon needs ε₁ near −3.5 and a small ε₂.", "From 4.37 eV to 5.36 eV, ε₁ is negative for one polarisation and positive for another, and that is the widest of several such stretches. But to count as hyperbolic it has to be larger in size than ε₂ in both, and no such range is 0.05 eV wide. Within that stretch it comes nearest at 5.04 eV, where ε is 0.68 + 5.8i across c and −0.69 + 4.7i along c."]}, "run_times": {"this_property": ["r²SCAN single point with independent-particle optics (8 atoms, 392 k-points, 120 bands, k·p interpolation between the k-points): 1.7 min on 4 vCPUs (Intel Xeon)."]}}